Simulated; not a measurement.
{"material": "amorphous C₃₄Si₃₀N₁₉H₁₇ at 2.119 g/cm³", "nominal_atomic_percent": {"C": 34.0, "H": 17.0, "N": 19.0, "Si": 30.0}, "how_its_cells_were_made": "Learned potentials (NEPs) cooled 6 melts of about 113 atoms (starting temperature 3800 to 4000 K) at 8.2 to 8.8 K/ps, at the stated density. Of several coolings of each, the amorphous one of lowest energy was annealed by the learned potential PET-MAD. The amorphous ones were 6 from NEP89. VASP, in r²SCAN+rVV10 without spin, then relaxed each glass's atoms at 0 K. Springs hindered gas molecules from forming while it was hot. The density is an input. So fast a quench leaves far more dangling bonds than a real film has, and the composition may really crystallise or unmix.", "cells": 6, "density": {"method": "It's an input.", "g_per_cm3": 2.12}, "pressure": {"method": "The static pressure at that density, in r²SCAN+rVV10 by our DFT code.", "known_error": "It was within 1.5 GPa of VASP's in 19 films. It depends on the quench, and isn't a prediction of a deposited film's stress.", "gpa": -1.8}, "thermal_conductivity": {"method": "Calculated by the harmonic theory of Allen and Feldman, in r²SCAN+rVV10 without spin, by our plane-wave PAW DFT code. That relaxed each cell's atoms again at its volume, to 0.003 eV/Å, and found its force constants by perturbation theory, at 500 eV and the k-point (¼, ¼, ¼). They were interpolated to 4×4×4 wavevectors, with the long-ranged forces of the Born charges. Those forces are left out in cells 1, 2, 4, 5 and 6, where the filled and empty levels at that k-point, which may be a defect's, lie within 0.5 eV, and the levels there are smeared by 0.05 eV. A mode's diffusivity sums its couplings to the others by the heat flux, and we gave that sum's delta function a Gaussian's standard deviation of 1.8 to 1.9 meV, which is four spacings of the lower half of the modes. The modes have Bose–Einstein statistics, and the structure is frozen at every temperature. Anharmonicity, the long free paths of sound waves, any electrons' heat and a film's interfaces are left out.", "known_error": "It failed its check, and can read far too low. For 17 films of silicon nitride, silicon and carbon at room temperature, it gave a median 0.7 of the measured value, and 0.4 to 1.0 for eight in ten. It told them apart no better than one constant does. Hydrogenated silicon came out at a third of the measured value, and a bulk diamond-like carbon at under a tenth. Three carbon films read 0.8 to 1.5 at room temperature, and 0.4 to 0.9 at 100 K.", "numerical_tests": "In tests on ten networks' cells, more k-points moved the value at 300 K by 1% or less, and the Born charges' forces by up to 3%. Twice the atoms raised silicon's by 11%. VASP's force constants, with our own sum, agreed within about 1% in one cell.", "cautions": ["Some of these results are doubtful; see the notes after them."], "at_300_k_w_per_m_k": 0.822, "its_standard_error_over_the_cells": 0.01, "by_cell_at_300_k_w_per_m_k": {"1": 0.849, "2": 0.774, "3": 0.828, "4": 0.788, "5": 0.857, "6": 0.84}, "thermal_diffusivity_at_300_k_mm2_per_s": 0.472, "by_temperature_w_per_m_k": {"100 K": 0.351, "150 K": 0.532, "200 K": 0.663, "250 K": 0.756, "300 K": 0.822, "400 K": 0.906, "500 K": 0.953, "600 K": 0.982}, "notes_on_the_results": {"cautions": ["In cells 1, 3, 4 and 5, halving or doubling the Gaussian changes the value at 100 K by 10 to 13%."]}}, "minimum_thermal_conductivity": {"method": "Cahill and Pohl's formula, for comparison, with the speeds of sound from Voigt's averages of VASP's r²SCAN+rVV10 elastic constants. For those a learned potential proposed how the ions follow a strain.", "known_error": "For 17 films, the value at 300 K was a median 0.75 of the measured one, and 0.55 to 1.5 for eight in ten. It told them apart no better than one constant does.", "longitudinal_and_transverse_speeds_km_per_s": [8.29, 4.88], "at_300_k_w_per_m_k": 1.4, "at_high_temperature_w_per_m_k": 1.9}, "thermodynamics": {"method": "Our harmonic sums over the same r²SCAN+rVV10 modes of our DFT code, at constant volume.", "known_error": "They weren't checked against measurements. They leave out anharmonicity, expansion, the glass transition and the configurational entropy.", "heat_capacity_j_per_g_k": {"100 K": 0.216, "150 K": 0.39, "200 K": 0.553, "250 K": 0.698, "300 K": 0.822, "400 K": 1.01, "500 K": 1.15, "600 K": 1.24}, "vibrational_entropy_at_300_k_j_per_k_and_mole_of_atoms": 9.86, "zero_point_energy_mev_per_atom": 143.0}, "vibrations": {"method": "Our sums over the same harmonic r²SCAN+rVV10 modes and Allen–Feldman diffusivities of our DFT code, with the cells pooled. A participation ratio is 1 where all atoms share a mode's energy equally.", "known_error": "They weren't checked against measurements. In four cells of various glasses, VASP's wavenumbers agreed within about 5 cm⁻¹ (root mean square). So small a cell describes the lowest band poorly, and overstates a localised mode's participation ratio.", "columns": ["per cent of the modes", "their mean diffusivity in mm²/s", "per cent of the conductivity at 300 K", "their mean participation ratio at Γ", "per cent of the infrared intensity at Γ, by the Born charges of cell 3"], "by_wavenumber_per_cm": {"0 to 200": [9.2, 0.923, 34.4, 0.34, 1.0], "200 to 400": [21.6, 0.562, 42.8, 0.41, 3.6], "400 to 600": [17.4, 0.35, 16.6, 0.35, 9.9], "600 to 800": [16.9, 0.149, 4.7, 0.23, 27.1], "800 to 1000": [14.5, 0.085, 1.4, 0.13, 31.9], "1000 to 1200": [7.1, 0.029, 0.1, 0.05, 8.6], "1200 to 1400": [3.8, 0.009, 0.0, 0.03, 3.3], "1400 to 1600": [2.7, 0.005, 0.0, 0.03, 1.9], "1600 to 1800": [0.5, 0.0, 0.0, 0.02, 0.4], "1800 to 2000": [0.4, 0.019, 0.0, 0.02, 11.0], "2000 to 2200": [0.3, 0.0, 0.0, 0.01, 0.3], "2200 to 2400": [0.4, 0.0, 0.0, 0.01, 0.5], "2600 to 2800": [0.1, 0.0, 0.0, 0.01, 0.0], "2800 to 3000": [1.5, 0.0, 0.0, 0.01, 0.1], "3000 to 3200": [3.3, 0.001, 0.0, 0.01, 0.4], "3200 to 3400": [0.1, 0.0, 0.0, 0.01, 0.1], "3400 to 3600": [0.1, 0.0, 0.0, 0.01, 0.0]}}, "run_times": ["r²SCAN+rVV10 relaxation, perturbation theory and Allen–Feldman sums in our DFT code, 5 runs (111 to 115 atoms): 537 to 842 s each on 16 vCPUs (AMD EPYC).", "r²SCAN+rVV10 relaxation, perturbation theory with a field and Allen–Feldman sums in our DFT code (112 atoms): 818 s on 16 vCPUs (Intel Xeon)."]}